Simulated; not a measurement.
{"formula": "PtO2", "space_group": "P-3m1", "property": "Bader charges", "method": {"name": "r²SCAN+rVV10, with Bader's analysis of the density", "program": "our DFT code", "known_error": "In our tests on over 100 crystals, our DFT code's and VASP's mean charges of an element differed by 0.01 e in the median, and by about 0.3 e at most, in perchlorates, where our DFT code's match a calculation with all the electrons."}, "notes": ["A Bader charge is not an oxidation state: in a salt it's usually smaller, and in an alloy it also counts how the atoms share the space.", "Our own script averages the atoms' charges, and gives any maximum of the density on a bond between two like atoms of a non-metal or metalloid to those atoms.", "The values leave out spin–orbit coupling.", "The remaining notes are on the crystal's structure and ground state.", "A real form can lie above another if it is made at high pressure or temperature. DFT can also misrank two forms, as r²SCAN puts rutile above anatase, and hcp Co above bcc.", "In our tests on compounds of Rh, Ir, Pd, Pt or Au with oxygen or a halogen, the gap in r²SCAN+rVV10 was typically 30 to 50% narrower than HSE06's, which may itself be too wide."], "values": {"mean_charges_e": {"Pt": 1.59, "O": -0.8}, "mean_basin_volumes_Å3": {"Pt": 13.2, "O": 10.4}}, "structure": {"cell": {"a": 3.122, "c": 4.024}, "sites": [["Pt", "1a", 0, 0, 0], ["O", "2d", "1/3", "2/3", 0.2308]], "relaxed_in": "r²SCAN+rVV10", "starting_structure": "a calculated one from the Materials Project"}, "ground_state": {"method": "r²SCAN+rVV10", "program": "our DFT code", "energy_above_hull_meV_per_atom": 69, "magnetic_order": "none"}, "notes_on_the_results": {"notes": ["The remaining notes are on the crystal's structure and ground state.", "The crystal lies 69 meV per atom above another structure of this formula, a measured one (COD 1530633) in space group Pnnm."]}, "run_times": {"this_property": ["Our DFT code, r²SCAN+rVV10 single point with Bader charges (3 atoms, 1,152 k-points): 4 s on 4 vCPUs (AMD EPYC)."]}}